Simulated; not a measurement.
{"formula": "WO(P2O7)", "space_group": "P2_1/c", "property": "Bader charges", "method": {"name": "r²SCAN, with Bader's analysis of the density", "program": "our DFT code", "known_error": "In our tests on over 100 crystals, our DFT code's and VASP's mean charges of an element differed by 0.01 e in the median, and by about 0.3 e at most, in perchlorates, where our DFT code's match a calculation with all the electrons."}, "notes": ["Sites are numbered by element in the order of the structure's list, and are given only where an element's atoms differ by 0.05 e or more.", "A Bader charge is not an oxidation state: in a salt it's usually smaller, and in an alloy it also counts how the atoms share the space.", "Our own script averages the atoms' charges, and gives any maximum of the density on a bond between two like atoms of a non-metal or metalloid to those atoms.", "The values leave out spin–orbit coupling.", "The remaining notes are on the crystal's structure and ground state.", "The gap in r²SCAN is typically 20 to 30% too narrow, by our tests."], "caution": "The crystal's structure or ground state is in some doubt; see the notes after the results.", "structure": {"cell": {"a": 4.862, "b": 12.876, "c": 11.046, "beta": 110.62}, "sites": [["W", "4e", 0.0946, 0.0632, 0.2831], ["P", "4e", 0.3181, 0.0948, 0.6163], ["P", "4e", 0.3919, 0.7394, 0.2068], ["O", "4e", 0.0961, 0.0436, 0.1336], ["O", "4e", 0.1097, 0.0963, 0.4801], ["O", "4e", 0.1921, 0.0415, 0.7107], ["O", "4e", 0.2295, 0.6834, 0.6132], ["O", "4e", 0.2065, 0.6664, 0.2621], ["O", "4e", 0.4052, 0.165, 0.3349], ["O", "4e", 0.3808, 0.2112, 0.6612], ["O", "4e", 0.3878, 0.5436, 0.8697]], "relaxed_in": "r²SCAN", "starting_structure": "a calculated one from the Materials Project"}, "values": {"mean_charges_e": {"W": 3.16, "P": 3.88, "O": -1.37}, "charges_of_unlike_sites_e": {"P1": 3.91, "P2": 3.86, "O1": -0.72, "O2": -1.51, "O3": -1.42, "O4": -1.48, "O5": -1.37, "O6": -1.4, "O7": -1.59, "O8": -1.45}, "mean_basin_volumes_Å3": {"W": 9.0, "P": 2.9, "O": 16.3}}, "ground_state": {"method": "r²SCAN", "program": "our DFT code", "energy_above_hull_meV_per_atom": 23, "magnetic_order": "none"}, "notes_on_the_results": {"notes": ["The basins leave out 10% of the cell, where the density is under 0.001 electrons per bohr³.", "The remaining notes are on the crystal's structure and ground state.", "The crystal's relaxation moved far from the starting structure.", "The crystal lies 23 meV per atom above another structure of this formula, one from the Materials Project in space group C2/m."]}, "run_times": {"this_property": ["Our DFT code, r²SCAN single point with Bader charges (44 atoms, 64 k-points): 43 s on 16 vCPUs (AMD EPYC)."]}}